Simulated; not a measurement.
{"formula": "Li3PdIn2O6", "space_group": "C2/m", "property": "relaxed structure and formation energy", "method": {"name": "r²SCAN", "program": "dft", "known_error": "On oxides and halides in our tests, it missed measured formation enthalpies by 0.07 eV per atom and volumes by 1% on average. Its competing phases and elements may have used any of our builds. Put on one zero, their energies agreed within 0.13 meV per atom in nine of ten, but about one magnetic run in fifty ended in another state."}, "notes": ["A learned potential took the relaxation's first steps, and DFT finished it. No distortion of lower symmetry was looked for, except any that an order of spins or orbitals brings, so the crystal may be unstable against one.", "The hull is built from a list of measured and predicted phases of these elements, in the same method. Most of those were relaxed by a learned potential and then loosely by DFT, which in a few left the potential's cell as it was.", "In our tests the cohesive energies of 22 transition metals missed by 0.4 eV per atom on average, and a compound carries its elements' errors in proportion.", "A label such as Li1 counts that element's sites, in the structure's order.", "The formation energy is relative to bcc Li, fcc Pd (ferromagnetic in r²SCAN, unlike the real metal; the moments lower that metal by about 10 meV per Pd atom), tetragonal In and O₂ molecules.", "Our list of phases has no other structure of this formula, so none was compared.", "Its gap is called direct or indirect in the zone of the magnetic cell, which is twice as large as the crystal's primitive cell and folds its bands.", "r²SCAN can choose the wrong magnetic order, or give one to a crystal that really has none."], "caution": "Some of these results are doubtful; see the notes after them.", "values": {"formation_energy_eV_per_atom": -1.634, "energy_above_hull_meV_per_atom": 80, "cohesive_energy_eV_per_atom": 4.19, "band_gap_eV": 0.6, "gap_is_direct": false, "least_direct_gap_eV": 0.72, "density_g_per_cm3": 5.94, "volume_Å3_per_atom": 10.54, "magnetic_order": "antiferromagnetic", "kind_of_order_is_decided_in_this_method": true, "net_moment_μB_per_formula_unit": 0.0, "dimensions_of_bonding": 3, "is_polar": false, "nearest_neighbours_Å": {"Pd–O": 2.03, "In–O": 2.15, "Li–O": 2.16}, "neighbours": {"Li1": "6 O (4 at 2.22 and 2 at 2.28 Å) [LiO₆ octahedron]", "Li2": "6 O (4 at 2.16 and 2 at 2.31 Å) [LiO₆ octahedron, angles 85 to 94°]", "Pd": "6 O (2 at 2.03 and 4 at 2.19 Å) [PdO₆ octahedron]", "In": "6 O (2 at 2.15, 2 at 2.19 and 2 at 2.22 Å) [InO₆ octahedron, angles 84 to 94°]", "O1": "1 Pd at 2.03 Å, 3 Li (2 at 2.16 and 1 at 2.28 Å) and 2 In at 2.22 Å", "O2": "2 In at 2.15 and 2.19 Å, 3 Li (1 at 2.16, 1 at 2.22 and 1 at 2.31 Å) and 1 Pd at 2.19 Å"}, "shortest_distances_of_other_pairs_Å": {"Li–Li": 2.95, "Li–Pd": 2.99, "Li–In": 3.06, "In–In": 3.1, "Pd–In": 3.14}, "lowest_mixture_of_other_formulas": [{"formula": "LiInO2", "space_group": "I4_1/amd", "share_of_atoms": 0.667, "formation_energy_eV_per_atom": -1.95, "structure_is_from": "the Materials Project"}, {"formula": "Li2PdO3", "space_group": "C2/m", "share_of_atoms": 0.2, "formation_energy_eV_per_atom": -1.443, "structure_is_from": "the Materials Project"}, {"formula": "LiPd3O4", "space_group": "P-43n", "share_of_atoms": 0.133, "formation_energy_eV_per_atom": -0.94, "structure_is_by_analogy": true}], "energy_above_that_mixture_meV_per_atom": 80}, "structure": {"cell": {"a": 5.394, "b": 9.506, "c": 5.211, "beta": 108.7}, "sites": [["Li", "2a", 0, 0, 0], ["Li", "4g", 0, 0.3449, 0], ["Pd", "2d", 0, 0.5, 0.5], ["In", "4h", 0, 0.1697, 0.5], ["O", "4i", 0.2591, 0, 0.7293], ["O", "8j", 0.2471, 0.3345, 0.7469]], "relaxed_in": "r²SCAN", "before_relaxation": {"source": "a calculated one from the Alexandria database", "space_group": "C2/m", "cell": {"a": 5.469, "b": 9.625, "c": 5.289, "beta": 108.76}, "sites": [["Li", "2a", 0, 0, 0], ["Li", "4g", 0, 0.3452, 0], ["Pd", "2d", 0, 0.5, 0.5], ["In", "4h", 0, 0.1698, 0.5], ["O", "4i", 0.2596, 0, 0.7295], ["O", "8j", 0.2483, 0.3344, 0.7476]]}}, "notes_on_the_results": {"notes": ["Through its 6 O, each Li shares edges with 6 Li, 2 Pd and 4 In, and corners with 2 Pd and 4 In. Through its 6 O, Pd shares edges with 6 Li and 6 In, and corners with 6 Li. Through its 6 O, In shares edges with 6 Li, 3 Pd and 3 In, and corners with 6 Li.", "Without a U, the gap in r²SCAN of a compound with moments on an open d shell can be several times too narrow."]}, "run_times": {"relaxation_and_ground_state": ["The learned potential PET-MAD, first guess at the structure, which DFT may not use (12 atoms): 10 s on 4 vCPUs (Intel Xeon).", "r²SCAN single point, 6 runs (12 atoms): from 15 s (80 k-points, spin-polarised) to 35 s (192 k-points, spin-polarised, light settings) on 4 vCPUs (Intel Xeon), summing to 2.6 min.", "r²SCAN single point, 7 runs (spin-polarised): from 11 s (24 atoms, 80 k-points, light settings) to 18 s (24 atoms, 144 k-points) on 16 vCPUs (Intel Xeon), summing to 1.7 min.", "r²SCAN relaxation (12 atoms, 135 k-points, spin-polarised, 7 steps): 8 s on 16 vCPUs (AMD EPYC).", "r²SCAN single point with band energies, 3 runs (24 atoms, 144 k-points, spin-polarised): from 21 s (bands at 51 k-points) to 61 s (bands at 275 k-points) on 16 vCPUs (Intel Xeon), summing to 1.9 min.", "Together these used 71 vCPU-minutes."]}}